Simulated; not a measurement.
{"formula": "SrAl2Si2O8", "space_group": "P-3c1", "property": "electric field gradients and quadrupole couplings", "method": {"name": "r²SCAN", "program": "dft", "known_error": "In our tests on 74 crystals, 83 quadrupole couplings of various elements lay typically 10% from the measured ones, and within 25% four times in five, though small ones can be far off."}, "notes": ["The gradients are for atoms at rest. Vzz is the tensor's principal value of largest size. A coupling is the size of eQVzz/h, for the isotope's tabulated quadrupole moment Q (Stone, IAEA, INDC(NDS)-0833, 2021). A site's number counts its element's sites in the structure's order.", "The remaining notes are on the crystal's structure and ground state.", "The gap in r²SCAN is typically 20 to 30% too narrow, by our tests."], "structure": {"cell": {"a": 5.195, "c": 15.22}, "sites": [["Sr", "2b", 0, 0, 0], ["Al", "4d", "1/3", "2/3", 0.1446], ["Si", "4d", "1/3", "2/3", 0.3606], ["O", "4d", "1/3", "2/3", 0.2565], ["O", "12g", 0.0124, 0.41, 0.3993]], "relaxed_in": "r²SCAN", "starting_structure": "a calculated one from the Materials Project"}, "values": {"sites": {"Sr": {"Vzz_1e21_V_per_m2": -0.71, "asymmetry": 0.0, "isotope": "87Sr", "quadrupole_coupling_size_MHz": 5.23, "highest_NQR_line_MHz": 0.872}, "Al": {"Vzz_1e21_V_per_m2": -0.95, "asymmetry": 0.0, "Vzz_axis": "along c (towards a neighbouring O)", "isotope": "27Al", "quadrupole_coupling_size_MHz": 3.35, "highest_NQR_line_MHz": 1.01}, "Si": {"Vzz_1e21_V_per_m2": -1.07, "asymmetry": 0.0}, "O1": {"Vzz_1e21_V_per_m2": 7.39, "asymmetry": 0.0, "isotope": "17O", "quadrupole_coupling_size_MHz": 4.57, "highest_NQR_line_MHz": 1.37}, "O2": {"Vzz_1e21_V_per_m2": 5.18, "asymmetry": 0.63, "isotope": "17O", "quadrupole_coupling_size_MHz": 3.21, "highest_NQR_line_MHz": 0.901}}}, "ground_state": {"method": "r²SCAN", "program": "dft", "energy_above_hull_meV_per_atom": 8, "magnetic_order": "none"}, "notes_on_the_results": {"notes": ["By Löwdin's projections, Al's p orbital along the axis of Vzz holds 0.39 electrons, and the two across it 0.38 each on average. These counts move charge from anions to cations, so they compare only between sites with like neighbours, and to about 0.03 electron. In our tests an imbalance of under 0.2 electron followed the gradient poorly.", "The remaining notes are on the crystal's structure and ground state.", "The crystal lies 8 meV per atom above another structure of this formula, one from OQMD in space group P2_1/c."]}, "run_times": {"this_property": ["r²SCAN single point with electric field gradients (26 atoms, 144 k-points): 7 s on 16 vCPUs (AMD EPYC).", "r²SCAN single point (26 atoms, 144 k-points): 9 s on 16 vCPUs (AMD EPYC).", "Together these used 4.3 vCPU-minutes."]}}